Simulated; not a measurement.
{"formula": "Y4SbAsSe2", "space_group": "P2/m", "property": "optical response and colour of a metal", "method": {"name": "r²SCAN+rVV10", "program": "dft", "known_error": "In our tests on 21 metals, its reflectance near 633 nm missed the measured one by 4 percentage points in the median, but by 19 to 28 in copper, TiN and AuAl₂, and in an earlier test by 38 in VN."}, "notes": ["The spectrum is that of independent particles, without local fields or spin–orbit coupling. The free electrons' damping isn't calculated, but taken as 0.1 eV. The transitions between bands are smeared by 0.1 eV, and their lifetimes, which would smooth peaks and dips, are left out.", "A reflectance is a flat surface's at normal incidence, and the colour is that of its mirror reflection in daylight. They and ε are means over polarisations. The film is free-standing and has that mean ε, and the sunlight is AM1.5G. The sphere is far smaller than the wavelength, and a value for a range is a mean over photon energy. The dip is the lowest clear local minimum from 390 to 750 nm, and its place is only rough.", "The lowest plasmon is taken as the first energy at which ε₁ rises through zero with an ε₂ under 2, or under 5 if that zero is sharp. The strongest peak of energy loss can lie far higher."], "structure": {"cell": {"a": 7.165, "b": 4.155, "c": 7.23, "beta": 109.51}, "sites": [["Y", "2m", 0.2442, 0, 0.7369], ["Y", "2n", 0.253, 0.5, 0.2631], ["Sb", "1a", 0, 0, 0], ["As", "1f", 0, 0.5, 0.5], ["Se", "1e", 0.5, 0.5, 0], ["Se", "1g", 0.5, 0, 0.5]], "relaxed_in": "r²SCAN+rVV10", "starting_structure": "a calculated one from the Alexandria database"}, "values": {"unscreened_plasma_energy_of_free_electrons_eV": 4.29, "least_unscreened_plasma_energy_over_polarisations_eV": 4.09, "polarisation_of_plasmon_and_onset": "none, as they are those of the mean ε", "lowest_plasmon_eV": 1.54, "interband_onset_eV": null, "width_of_clear_window_above_plasmon_eV": 0.0, "reflectance_percent": {"450 nm": 30, "550 nm": 24, "633 nm": 20, "650 nm": 19}, "permittivity_at_633_nm": {"ε1": 4.6, "ε2": 3.4}, "dip_in_reflectance": {"wavelength_nm": 740, "reflectance_percent": 12}, "interband_ε2": {"0.5 eV": 9.4, "0.75 eV": 6.2, "1 eV": 3.6, "1.25 eV": 2.0, "1.5 eV": 1.6, "2 eV": 3.3, "3 eV": 7.3, "5 eV": 7.9}, "colour_CIELAB": {"L*": 56, "a*": -2, "b*": -10, "C*": 10}, "sunlight_absorbed_by_an_opaque_piece_percent": 57, "daylight_through_a_10_nm_film_percent": 62, "width_of_hyperbolic_range_eV": 0.0, "absorption_of_a_small_sphere_in_water_um2_per_um3": {"400 to 700 nm": 11, "700 to 1350 nm": 21}, "mean_interband_ε2_from_800_to_2500_nm": 4.1}, "ground_state": {"method": "r²SCAN+rVV10", "program": "dft", "energy_above_hull_meV_per_atom": 22, "magnetic_order": "none"}, "notes_on_the_results": {"notes": ["The free electrons' plasma energy is 4.29 eV (4.5 at 6° from a, 4.3 along b and 4.1 nearly perpendicular to the ab plane). With the transitions between bands, the lowest plasmon lies at 1.54 eV, where the mean ε₁ rises through zero and ε₂, with the free electrons' part, is 2.2. With such a loss a zero counts only if its width is under a fifth of its energy, and this one's width is 0.28 eV, which depends on the assumed damping.", "Up to 8 eV, the mean ε₂ of the transitions between bands has a local peak of 8.5 at 5.7 eV. It is already over 1 at 0.3 eV, the lowest energy that is looked at, so no onset is given. It is over 1 at the plasmon, so no clear window, in which it would stay under 1, opens there.", "At 633 nm, depending on the polarisation, the reflectance runs from 17 to 22%, a contrast of 5 points.", "Between 0.5 and 5 eV, a small sphere of it in water absorbs with its most prominent peak at 1.38 eV, where its cross-section for each volume is 67 μm² per μm³ and ε is −3.6 + 1.7i for the polarisation that absorbs most. The sphere's plasmon needs ε₁ near −3.5 and a small ε₂.", "From 6.06 eV to 7.00 eV, ε₁ is negative for one polarisation and positive for another, and that is the widest of several such stretches. But to count as hyperbolic it has to be larger in size than ε₂ in both, and no such range is 0.05 eV wide. Within that stretch it comes nearest at 6.74 eV, where ε is −1.0 + 7.1i along b and 1.1 + 7.5i nearly perpendicular to the bc plane."]}, "run_times": {"this_property": ["r²SCAN+rVV10 single point with independent-particle optics (8 atoms, 288 k-points, 72-point k-mesh for the optics, 131 bands, k·p interpolation between the k-points): 30 s on 16 vCPUs (AMD EPYC)."]}}